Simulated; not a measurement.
{"formula": "Zr2IrPd", "space_group": "Amm2", "property": "orbital make-up of the electronic states", "method": {"name": "r²SCAN, with Löwdin's projections of the states", "program": "our DFT code", "known_error": "In our tests on 61 crystals, our DFT code and VASP agreed within 0.05 eV on a centre and 1 point on a share nine times in ten, but another choice of orbitals often changes a share by 10 to 60% of itself, and typically moves a centre by 0.1 eV, or by 0.3 for an early metal's d and 0.7 for a metal's p."}, "notes": ["Our DFT code projects the states on free atoms' orbitals, made orthogonal by Löwdin's method, and our own script averages over energy, so counts and shares are approximate.", "A shell's centre is the mean energy of the middle 80% of its filled states, over all its element's atoms, and its marks are the means around their 10% and 90% points. Its count includes its share of the bonds, so a formally empty shell has one too.", "Energies are from the Fermi level, and states are counted down to −12 eV, or −17 for Zr 4d. A shell may have gaps between its marks, so its centre is a mean and needn't be a level. Weight in a distant band can pull a mark far out, and the centre too.", "Densities of states are of both spins, and are converged to about 5%, except beside narrow peaks and in dips. Those at the Fermi level are averaged over about 0.1 eV, so beside a steep edge they take in its tail.", "The rest of the states lies in shells that aren't named, such as most elements' outer s, or in no orbital, as between the atoms. Most metals' empty p shells aren't projected on, so their neighbours' counts and shares take in part of that weight.", "These states are calculated without spin–orbit coupling, which would split Ir 5d."], "structure": {"cell": {"a": 4.401, "b": 3.263, "c": 10.337}, "sites": [["Zr", "2a", 0, 0, 0], ["Zr", "2b", 0.5, 0, 0.283], ["Ir", "2a", 0, 0, 0.7344], ["Pd", "2b", 0.5, 0, 0.5518]], "relaxed_in": "r²SCAN", "starting_structure": "a calculated one from the Open Quantum Materials Database"}, "values": {"filled_shells": {"Zr 4d": {"electrons_per_atom": 3.0, "centre_eV": -2.54, "lower_mark_eV": -4.9, "upper_mark_eV": -0.3}, "Ir 5d": {"electrons_per_atom": 8.0, "centre_eV": -3.07, "lower_mark_eV": -4.7, "upper_mark_eV": -1.8}, "Pd 4d": {"electrons_per_atom": 9.2, "centre_eV": -3.96, "lower_mark_eV": -5.0, "upper_mark_eV": -2.4}}, "states_at_the_fermi_level_per_eV_per_atom": 0.8, "mean_states_per_eV_per_atom_in_ranges_from_the_fermi_level": {"−1.5 to 0 eV": 0.58, "−0.3 to 0 eV": 0.72, "0 to 0.3 eV": 0.61, "0 to 1.5 eV": 0.72}, "shares_at_the_fermi_level_percent": {"Zr 4d": 66, "Ir 5d": 12, "Pd 4d": 4, "the rest": 18}, "states_at_the_fermi_level_per_eV_per_atom_of_its_element": {"Zr 4d": 1.06, "Ir 5d": 0.37, "Pd 4d": 0.14}}, "ground_state": {"method": "r²SCAN", "program": "our DFT code", "energy_above_hull_meV_per_atom": 18, "magnetic_order": "none"}, "notes_on_the_results": {"notes": ["Within 1.5 eV of the Fermi level the density of states, per eV and atom and averaged over about 0.1 eV, is highest (1.06) at +0.85 eV. Within 1.5 eV of the Fermi level it is lowest (0.31) at −1.15 eV.", "The remaining notes are on the crystal's structure and ground state.", "The crystal lies 18 meV per atom above another structure of this formula, one built by analogy with a form of Zr₂IrZn, in space group P2_1/m."]}, "run_times": {"this_property": ["Our DFT code, r²SCAN single point with density of states (4 atoms, 968 k-points, 6,615-point k-mesh for the density of states): 36 s on 16 vCPUs (Intel Xeon)."]}}